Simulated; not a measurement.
{"formula": "VBe2", "space_group": "P6_3/mmc", "property": "magnetic ground state among collinear orders", "method": {"name": "r²SCAN", "program": "dft", "known_error": "On metals of V to Ni other than oxides and halides in our tests, it told rightly whether a magnet has a net moment or is an antiferromagnet in 82 of 96, made strong magnets' net moments 14% too large on average, and gave moments to 13 of 22 that have no magnetic order. Its competing phases and elements may have used one too. Put on one zero, their energies agreed within 0.13 meV per atom in nine of ten, but about one magnetic run in fifty ended in another state."}, "notes": ["The moments are spins alone, and a site's is that within a sphere whose radius is about 0.4 of its atom's shortest bond."], "caution": "Some of these results are doubtful; see the notes after them.", "values": {"magnetic_order": "antiferromagnetic", "kind_of_order_is_decided_in_this_method": false, "net_moment_μB_per_formula_unit": 0.0, "site_moments_μB": {"V": [0.71, -0.71]}, "list_of_orders": [{"order": "parallel spins (0.2 to 0.8 μB on V)", "energy_meV_per_magnetic_atom": -4.2}, {"order": "the ground state's order (spins opposed in all of the V–V pairs at 2.59 Å and none at 2.68 Å)", "energy_meV_per_magnetic_atom": -3.1}, {"order": "spins opposed in all of the V–V pairs at 2.59 Å and 1/3 at 2.68 Å (0.5 μB on V)", "energy_meV_per_magnetic_atom": -2.9}, {"order": "spins opposed in none of the V–V pairs at 2.59 Å and 1/3 at 2.68 Å", "energy_meV_per_magnetic_atom": -1.9}, {"order": "parallel spins (0.5 μB on V)", "energy_meV_per_magnetic_atom": 0}]}, "structure": {"cell": {"a": 4.347, "c": 7.099}, "sites": [["V", "4f", "1/3", "2/3", 0.0654], ["Be", "2a", 0, 0, 0], ["Be", "6h", 0.8297, 0.6594, 0.25]], "relaxed_in": "r²SCAN", "starting_structure": "a calculated one from the Materials Project"}, "ground_state": {"method": "r²SCAN", "program": "dft", "energy_above_hull_meV_per_atom": 0}, "notes_on_the_results": {"notes": ["By their coarse meshes of k-points, the list's energies can be several meV off.", "With no atom moved, an order that alternates from cell to cell lies 5.6 meV per V lower than the order that the search found.", "The magnetic order is undecided, since the lowest states are too close to rank with confidence. One of them has a net moment of 0.6 μB per formula unit, and the values are for another. Spins are opposed in all of the V–V pairs at 2.62 Å and in none at 2.68 Å. The spins form (001) layers 0.9 to 2.6 Å apart, two up and two down. DFT often gives a metal weak moments that the real one lacks, so this one's may not be real.", "This is the lowest state found from 11 collinear starts. The list's distances and energies, per V, are from rougher runs with fewer k-points, on the structure relaxed from parallel spins. With the two compared states relaxed and with the full k-points, this state lies 0.4 meV per V below parallel spins. The list leaves out further states, from +1.3 up."]}}